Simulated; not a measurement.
{"step": "SiBr2CH3* → CH3* + SiBr2*", "face": "C54-TiSi₂(111)", "about": "Part of a network of reactions for the thermal atomic layer deposition of TiSi2 on itself. The slab was cut from the crystal at rev-vdW-DF2's lattice (a = 4.805, b = 8.267, c = 8.541 Å), and is 6.9 Å thick, with its lowest 42% of atoms held and Si outermost. In rev-vdW-DF2 it had the lowest surface energy of 26 endings of 9 low-index faces that aren't polar, each in its smallest cell, at chemical potentials midway between those of the film's equilibria with its two neighbouring solids. In rev-vdW-DF2's tests of this slab with Cl, CO and an adatom, a finer k-mesh than the energies' moved an energy of adsorption by up to 0.01 eV (1.1%), a wider cell (where the site was the same) by 0.006 eV (0.5%), and more held layers by 0.04 eV (3.5%), where the percentages are of those energies' mean size. The film is taken to be this form of the crystal, though it may grow in another, or be amorphous.", "method": "Plane-wave PAW DFT in our DFT code. rev-vdW-DF2 made the structures and vibrations, from starts that learned potentials proposed, and r²SCAN+rVV10, optB88-vdW and RPBE are single points on those structures. optB88-vdW is close kin to rev-vdW-DF2, so their agreement shows little, and RPBE has no dispersion, so it binds large fragments too weakly. A star marks what is adsorbed. Each fragment is alone in its cell on a clean face, where a film that grows is crowded and rough. Energies are electronic, with no zero-point energy unless they say so. The slab is Ti24Si48, with its lowest 30 atoms held, in a cell of 1.36 nm² by 22.5 Å, with a dipole correction. Its k-mesh is 2×2 shifted for structures and 3×3 for energies, which are extrapolated from a Gaussian smearing of 0.2 eV. Each energy had a search for lower electronic states. rev-vdW-DF2's also tested for a magnet, and the other methods have spin only where it found one. Wavenumbers are with the slab held still, so by the reduced mass the stretch of a bond to one of its atoms is too low, by up to about half where that atom is much the lighter. Reactants and products are each at their lowest found, and apart, from runs that aren't among those timed here. Atoms count as bonded within 1.22 times the sum of their covalent radii plus 0.1 Å, and hollows of different stacking aren't told apart.", "search": "The learned potential PET-MAD began 18 scans and 40 guesses with the bonds half made, and refined the lowest, which it also tried at 24 other places. Another learned potential climbed from 32 copies of the lowest tops. DFT tried 2 of the lowest paths, and a lower one may exist. Moves between sites and conformers are taken to be faster than the step. One calculator jumped between all these structures, which is the likely cause of any warning on its trajectory's energy.", "known_errors": ["Against 15 barriers of small molecules on Ru, Rh, Ir and NiAl, derived from measurements (three are those of functionals that match molecular beams, one of them RPBE), the mean absolute error was 0.41 eV (46% of the mean size) in rev-vdW-DF2, 0.50 (55%) in r²SCAN+rVV10, 0.35 (39%) in optB88-vdW and 0.16 (18%) in RPBE. On average rev-vdW-DF2 put the 7 from the gas 0.56 eV (77%) too low, the 5 splittings on the surface 0.29 eV (31%) too low and the 3 recombinations 0.28 eV (22%) too high. In rev-vdW-DF2, 29 differences between them of over 0.2 eV (0.87 on average) were 58% off, and 86% had the right sign. So rev-vdW-DF2 missed our pass mark (0.2 eV and 25%, with differences under 50% off and 85% right in sign). RPBE met it. Trends between faces are barely tested. No measured case had a halogen, a precursor or a large ligand, or was on Mo or a silicide.", "A random 162 steps were searched again on PET-MAD alone, about three times as hard and from another seed. In rev-vdW-DF2 its top was over 0.1 eV lower (about 14% of a typical barrier) in 24, and that much higher in 11. Only 10 of the lower ones were converged saddles that lead to the products, and those were at most 0.5 eV lower.", "As a test of the program alone, VASP made r²SCAN+rVV10 single points on the same structures for 1099 steps of smaller fragments without spin. Its barriers differed from our DFT code's by a mean 0.004 eV (0.6% of their mean size), and by at most 0.03."], "outcome": "The top is a saddle that was converged on DFT's forces, with a negative curvature along its mode. DFT relaxations from its two sides gave the structures before and after it. Those could stop at 0.05 eV/Å, so either may be a shelf and no true minimum.", "top_above_the_reactants_eV": {"rev-vdW-DF2": 0.91, "r²SCAN+rVV10": 0.93, "optB88-vdW": 0.96, "RPBE": 0.86, "range": "0.10 eV, 11% of their mean size (0.05 eV without RPBE)"}, "reaction_energy_eV": {"rev-vdW-DF2": 0.32, "r²SCAN+rVV10": 0.3, "optB88-vdW": 0.39, "RPBE": 0.32, "range": "0.09 eV, 27% of their mean size (0.09 eV without RPBE)", "signs": "agree"}, "rates": {"about": "By transition-state theory, at kT/h over the highest in free energy of the top and the two sides, with no tunnelling, diffusion or count of equivalent paths. Where two fragments meet, a constant is per site, and is to be multiplied by both coverages. The adsorbate's atoms vibrate harmonically on a rigid slab, with imaginary modes and those under 50 cm⁻¹ raised to that, which understates the entropy of what is loosely bound.", "°C": [200, 300, 400], "forward": {"rev-vdW-DF2_zero_point_change_to_the_top_eV": -0.04, "rev-vdW-DF2_prefactor_over_the_top_at_300_°C_per_s": "3.1e+12", "log10_rate_constant_per_s": {"rev-vdW-DF2": [3.1, 4.8, 6.0], "r²SCAN+rVV10": [3.0, 4.7, 5.8], "optB88-vdW": [2.6, 4.4, 5.6], "RPBE": [3.7, 5.3, 6.4], "range": [1.1, 0.9, 0.8], "range_without_RPBE": [0.5, 0.4, 0.4]}}, "backward": {"rev-vdW-DF2_zero_point_change_to_the_top_eV": -0.01, "rev-vdW-DF2_prefactor_over_the_top_at_300_°C_per_s": "4.2e+12", "log10_rate_constant_per_s": {"rev-vdW-DF2": [6.5, 7.6, 8.3], "r²SCAN+rVV10": [6.0, 7.2, 8.0], "optB88-vdW": [6.6, 7.7, 8.4], "RPBE": [7.0, 8.0, 8.7], "range": [1.0, 0.8, 0.7], "range_without_RPBE": [0.6, 0.5, 0.4]}}}, "in_rev-vdW-DF2": {"apart": {"SiBr2CH3*": "Si to 1 Si and 1 Ti", "SiBr2*": "Si to 2 Si and 1 Ti", "CH3*": "C to 1 Si"}, "along_the_path": {"before": {"eV_against_the_top_on_the_structures_mesh": -0.85, "parting_C1–Si5_Å": 1.89, "bonded": "Si to 1 Si and 1 Ti; Br to 1 Si"}, "top": {"eV_against_the_top_on_the_structures_mesh": 0.0, "parting_C1–Si5_Å": 2.28, "bonded": "C to 1 Si; Si to 1 Si and 1 Ti"}, "after": {"eV_against_the_top_on_the_structures_mesh": -0.59, "parting_C1–Si5_Å": 3.89, "bonded": "C to 1 Si; Si to 1 Si and 1 Ti"}}, "at_the_top": {"bonds_to_the_slab_Å": {"C1–Si(s)": [2.15], "Si5–Ti(s)": [2.5], "Si5–Si(s)": [2.57]}, "own_bonds_Å": {"C1–H2": 1.11, "C1–H3": 1.1, "C1–H4": 1.1, "C1–Si5": 2.28, "Si5–Br6": 2.3, "Si5–Br7": 2.29}, "bader_charge_e": -0.62, "bader_charges_e": {"C1": -0.68, "H2": 0.06, "H3": 0.05, "H4": 0.04, "Si5": 1.18, "Br6": -0.64, "Br7": -0.64}, "work_function_eV": {"clean": 4.68, "with_it": 4.79}, "d_band_centre_of_the_bonded_atoms_when_clean_eV": 1.13, "largest_move_of_a_slab_atom_Å": 0.32, "wavenumbers_cm-1": "217i 25 39 47 77 80 139 144 234 254 349 362 402 627 696 1204 1364 1379 2901 2963 3027", "structure_Å": "C1 0.00 0.00 2.24; H2 -0.25 -0.64 3.11; H3 -0.21 1.02 2.59; H4 1.08 -0.15 2.07; Si5 -1.53 -1.52 1.49; Br6 -0.79 -3.27 2.77; Br7 -3.17 -0.59 2.78; Si(s) -0.44 0.41 0.18; Ti(s) -1.77 -1.53 -1.00"}}, "run_times": ["a search for a fragment's poses with the learned potential PET-MAD (79 atoms): 597 s on 16 vCPUs (AMD EPYC).", "a search for a step's saddles with the learned potential PET-MAD (79 atoms): 576 s on 16 vCPUs (AMD EPYC).", "rev-vdW-DF2 search for a saddle and its ends in our DFT code, with the learned potential PET-MAD choosing the steps (79 atoms): 565 s on 16 vCPUs (AMD EPYC).", "rev-vdW-DF2 relaxation of a slab in our DFT code (72 atoms): 25 s on 16 vCPUs (AMD EPYC).", "rev-vdW-DF2 single point on a slab in our DFT code, with a search for lower electronic states, 3 runs (72 to 79 atoms): 15 to 292 s each on 16 vCPUs (AMD EPYC).", "r²SCAN+rVV10 single point on a slab in our DFT code, with a search for lower electronic states, 2 runs (72 to 79 atoms): 68 to 172 s each on 16 vCPUs (AMD EPYC).", "optB88-vdW single point on a slab in our DFT code, with a search for lower electronic states, 2 runs (72 to 79 atoms): 23 to 51 s each on 16 vCPUs (AMD EPYC).", "RPBE single point on a slab in our DFT code, with a search for lower electronic states, 2 runs (72 to 79 atoms): 31 to 46 s each on 16 vCPUs (AMD EPYC).", "searches for saddles and their ends with a learned potential, and not DFT (79 atoms): 19 s on one shared H100.", "rev-vdW-DF2 force constants of an adsorbate by finite differences in our DFT code, 2 runs (79 atoms): 252 to 565 s each on 16 vCPUs (AMD EPYC)."]}